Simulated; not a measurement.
{"series": "Binding of NH₃, to give M(II) with 3 × ammonia, at a net charge of +2", "what_changes": "the element M", "about": "These values are gathered from the members' own records, and the series may have further members that aren't given here. A pair of members is compared in the methods that have both. The methods disagree on it if two put it in opposite orders, each by more than any stated margin, and it's otherwise too close to tell if one is within that margin. Signs are counted likewise. A percentage is null where the mean size is within the margin. Agreement between methods doesn't show that they're right.", "quantities": [{"quantity": "log₁₀ K of binding, with 12 outer waters", "methods_and_checks": ["Single points in def2-TZVPD and SMD water, with any CCSD(T) in a local approximation (DLPNO) and near its basis limit, on B3LYP-D4's structures and vibrations of the lowest forms that a learned potential proposed, at 25 °C. Any CCSD(T) has ωB97M-V's outer waters. All methods share their arrangements, which scatter by about 6 kJ/mol a solute, so small differences between members may be chance. Against 553 binding constants that were measured, or follow from measured constants, ωB97M-V's values with 12 outer waters were 2.5 powers of ten off on average (50% of their mean size), with a mean error of +1.8. The other methods' average misses were: PBE0-D3(BJ) 3.3, r²SCAN-D4 2.9, CCSD(T) 2.5 (on 131). Between like-charged cases that differ only in the ion or the ligand, the 2741 changes were off by 67% of their measured mean size, and 92% of the 1754 of a power of ten or more had the right sign. Within one oxidation state, the 2708 changes were off by 67% of their measured mean size, and 92% of the 1736 of a power of ten or more had the right sign. The check of ωB97M-V, whose marks were 2 powers of ten, 50% and 85%, was missed."], "members": [{"member": "Mn", "note": "[Mn(NH₃)₂(H₂O)₄]²⁺ + NH₃ ⇌ [Mn(NH₃)₃(H₂O)₃]²⁺ + H₂O.", "ωB97M-V": 2.7, "PBE0-D3(BJ)": 1.9, "r²SCAN-D4": 1.4}, {"member": "Fe", "note": "[Fe(NH₃)₂(H₂O)₄]²⁺ + NH₃ ⇌ [Fe(NH₃)₃(H₂O)₃]²⁺ + H₂O.", "ωB97M-V": 3.3, "PBE0-D3(BJ)": 3.5, "r²SCAN-D4": 3.0}, {"member": "Co", "note": "[Co(NH₃)₂(H₂O)₄]²⁺ + NH₃ ⇌ [Co(NH₃)₃(H₂O)₃]²⁺ + H₂O.", "ωB97M-V": 2.6, "PBE0-D3(BJ)": 2.3, "r²SCAN-D4": 2.2}, {"member": "Ni", "note": "[Ni(NH₃)₂(H₂O)₄]²⁺ + NH₃ ⇌ [Ni(NH₃)₃(H₂O)₃]²⁺ + H₂O.", "ωB97M-V": 2.8, "PBE0-D3(BJ)": 3.4, "r²SCAN-D4": 3.5}, {"member": "Cu", "note": "[Cu(NH₃)₂(H₂O)₄]²⁺ + NH₃ ⇌ [Cu(NH₃)₃(H₂O)₂]²⁺ + 2 H₂O.", "ωB97M-V": 4.6, "PBE0-D3(BJ)": 6.4, "r²SCAN-D4": 5.3}, {"member": "Zn", "note": "[Zn(NH₃)₂(H₂O)₄]²⁺ + NH₃ ⇌ [Zn(NH₃)₃(H₂O)₃]²⁺ + H₂O.", "ωB97M-V": 2.9, "PBE0-D3(BJ)": 2.3, "r²SCAN-D4": 2.1, "CCSD(T)": 3.0}, {"member": "Ru", "note": "[Ru(NH₃)₂(H₂O)₄]²⁺ + NH₃ ⇌ [Ru(NH₃)₃(H₂O)₃]²⁺ + H₂O.", "ωB97M-V": 6.1, "PBE0-D3(BJ)": 7.4, "r²SCAN-D4": 6.6, "CCSD(T)": 6.6}, {"member": "Pd", "note": "[Pd(NH₃)₂(H₂O)₂]²⁺ + NH₃ ⇌ [Pd(NH₃)₃(H₂O)]²⁺ + H₂O.", "ωB97M-V": 10.1, "PBE0-D3(BJ)": 10.9, "r²SCAN-D4": 10.2, "CCSD(T)": 10.6}, {"member": "Sn", "note": "[Sn(NH₃)₂(H₂O)₂]²⁺ + NH₃ ⇌ [Sn(NH₃)₃(H₂O)₂]²⁺.", "ωB97M-V": 2.1, "PBE0-D3(BJ)": 2.4, "r²SCAN-D4": 1.8, "CCSD(T)": 1.9}, {"member": "Pt", "note": "[Pt(NH₃)₂(H₂O)₂]²⁺ + NH₃ ⇌ [Pt(NH₃)₃(H₂O)]²⁺ + H₂O.", "ωB97M-V": 9.2, "PBE0-D3(BJ)": 9.6, "r²SCAN-D4": 9.6, "CCSD(T)": 10.1}, {"member": "Hg", "note": "[Hg(NH₃)₂(H₂O)₂]²⁺ + NH₃ ⇌ [Hg(NH₃)₃(H₂O)₂]²⁺.", "ωB97M-V": 3.2, "PBE0-D3(BJ)": 2.6, "r²SCAN-D4": 2.1}, {"member": "Pb", "note": "[Pb(NH₃)₂(H₂O)₃]²⁺ + NH₃ ⇌ [Pb(NH₃)₃(H₂O)₂]²⁺ + H₂O.", "ωB97M-V": 0.5, "PBE0-D3(BJ)": 1.2, "r²SCAN-D4": 0.3}], "agreement": {"margin": 0.5, "all methods": {"on_each_member's_sign": {"agree": 11, "disagree": 0, "too_close_to_tell": 1}, "on_each_pair's_order": {"agree": 48, "disagree": 0, "too_close_to_tell": 18}}, "PBE0-D3(BJ) against ωB97M-V": {"on_each_member's_sign": {"agree": 11, "disagree": 0, "too_close_to_tell": 1}, "on_each_pair's_order": {"agree": 49, "disagree": 0, "too_close_to_tell": 17}, "mean_difference": 0.317, "mean_absolute_difference_as_percent_of_the_mean_size": 16.8, "mean_absolute_difference_in_changes_between_members_as_percent_of_their_mean_size": 30.1}, "r²SCAN-D4 against ωB97M-V": {"on_each_member's_sign": {"agree": 11, "disagree": 0, "too_close_to_tell": 1}, "on_each_pair's_order": {"agree": 49, "disagree": 0, "too_close_to_tell": 17}, "mean_difference": -0.167, "mean_absolute_difference_as_percent_of_the_mean_size": 13.6, "mean_absolute_difference_in_changes_between_members_as_percent_of_their_mean_size": 25.6}, "CCSD(T) against ωB97M-V": {"on_each_member's_sign": {"agree": 5, "disagree": 0}, "on_each_pair's_order": {"agree": 9, "disagree": 0, "too_close_to_tell": 1}, "mean_difference": 0.36, "mean_absolute_difference_as_percent_of_the_mean_size": 7.2, "mean_absolute_difference_in_changes_between_members_as_percent_of_their_mean_size": 11.7}}}, {"quantity": "log₁₀ K of binding, with no outer waters", "methods_and_checks": ["Single points in def2-TZVPD and SMD water, with any CCSD(T) in a local approximation (DLPNO) and near its basis limit, on B3LYP-D4's structures and vibrations of the lowest forms that a learned potential proposed, at 25 °C. Each species' form was chosen by ωB97M-V, allowing for outer waters, and so needn't be its lowest without them, or in another method. Against 553 binding constants that were measured, or follow from measured constants, ωB97M-V's values with no outer waters were 9.3 powers of ten off on average (185% of their mean size), with a mean error of +9.3. The other methods' average misses were: PBE0-D3(BJ) 10.0, r²SCAN-D4 10.1, LC-ωPBE-D3(BJ) 10.4, CCSD(T) 9.1 (on 188). Between like-charged cases that differ only in the ion or the ligand, the 2741 changes were off by 121% of their measured mean size, and 93% of the 1754 of a power of ten or more had the right sign. Within one oxidation state, the 2708 changes were off by 120% of their measured mean size, and 93% of the 1736 of a power of ten or more had the right sign. The check of ωB97M-V, whose marks were 2 powers of ten, 50% and 85%, was missed."], "members": [{"member": "Mn", "note": "[Mn(NH₃)₂(H₂O)₄]²⁺ + NH₃ ⇌ [Mn(NH₃)₃(H₂O)₃]²⁺ + H₂O.", "ωB97M-V": 2.2, "PBE0-D3(BJ)": 2.8, "r²SCAN-D4": 2.3, "LC-ωPBE-D3(BJ)": 2.9}, {"member": "Fe", "note": "[Fe(NH₃)₂(H₂O)₄]²⁺ + NH₃ ⇌ [Fe(NH₃)₃(H₂O)₃]²⁺ + H₂O.", "ωB97M-V": 3.7, "PBE0-D3(BJ)": 4.4, "r²SCAN-D4": 3.8, "LC-ωPBE-D3(BJ)": 4.6}, {"member": "Co", "note": "[Co(NH₃)₂(H₂O)₄]²⁺ + NH₃ ⇌ [Co(NH₃)₃(H₂O)₃]²⁺ + H₂O.", "ωB97M-V": 3.6, "PBE0-D3(BJ)": 4.3, "r²SCAN-D4": 3.8, "LC-ωPBE-D3(BJ)": 4.6}, {"member": "Ni", "note": "[Ni(NH₃)₂(H₂O)₄]²⁺ + NH₃ ⇌ [Ni(NH₃)₃(H₂O)₃]²⁺ + H₂O.", "ωB97M-V": 4.0, "PBE0-D3(BJ)": 4.8, "r²SCAN-D4": 4.3, "LC-ωPBE-D3(BJ)": 5.1}, {"member": "Cu", "note": "[Cu(NH₃)₂(H₂O)₄]²⁺ + NH₃ ⇌ [Cu(NH₃)₃(H₂O)₂]²⁺ + 2 H₂O.", "ωB97M-V": 5.7, "PBE0-D3(BJ)": 7.0, "r²SCAN-D4": 6.2, "LC-ωPBE-D3(BJ)": 8.0}, {"member": "Zn", "note": "[Zn(NH₃)₂(H₂O)₄]²⁺ + NH₃ ⇌ [Zn(NH₃)₃(H₂O)₃]²⁺ + H₂O.", "ωB97M-V": 4.3, "PBE0-D3(BJ)": 4.9, "r²SCAN-D4": 4.3, "LC-ωPBE-D3(BJ)": 5.1, "CCSD(T)": 4.4}, {"member": "Ru", "note": "[Ru(NH₃)₂(H₂O)₄]²⁺ + NH₃ ⇌ [Ru(NH₃)₃(H₂O)₃]²⁺ + H₂O.", "ωB97M-V": 8.4, "PBE0-D3(BJ)": 9.9, "r²SCAN-D4": 9.3, "LC-ωPBE-D3(BJ)": 9.5, "CCSD(T)": 8.9}, {"member": "Pd", "note": "[Pd(NH₃)₂(H₂O)₂]²⁺ + NH₃ ⇌ [Pd(NH₃)₃(H₂O)]²⁺ + H₂O.", "ωB97M-V": 11.4, "PBE0-D3(BJ)": 12.5, "r²SCAN-D4": 12.0, "LC-ωPBE-D3(BJ)": 12.4, "CCSD(T)": 11.8}, {"member": "Sn", "note": "[Sn(NH₃)₂(H₂O)₂]²⁺ + NH₃ ⇌ [Sn(NH₃)₃(H₂O)₂]²⁺.", "ωB97M-V": 3.3, "PBE0-D3(BJ)": 3.9, "r²SCAN-D4": 3.7, "LC-ωPBE-D3(BJ)": 3.9, "CCSD(T)": 3.1}, {"member": "Pt", "note": "[Pt(NH₃)₂(H₂O)₂]²⁺ + NH₃ ⇌ [Pt(NH₃)₃(H₂O)]²⁺ + H₂O.", "ωB97M-V": 13.4, "PBE0-D3(BJ)": 14.6, "r²SCAN-D4": 13.9, "LC-ωPBE-D3(BJ)": 14.5, "CCSD(T)": 14.3}, {"member": "Hg", "note": "[Hg(NH₃)₂(H₂O)₃]²⁺ + NH₃ ⇌ [Hg(NH₃)₃(H₂O)₂]²⁺ + H₂O.", "ωB97M-V": 3.4, "PBE0-D3(BJ)": 2.9, "r²SCAN-D4": 2.2, "LC-ωPBE-D3(BJ)": 3.6, "CCSD(T)": 2.8}, {"member": "Pb", "note": "[Pb(NH₃)₂(H₂O)₂]²⁺ + NH₃ ⇌ [Pb(NH₃)₃(H₂O)₂]²⁺.", "ωB97M-V": 1.6, "PBE0-D3(BJ)": 2.3, "r²SCAN-D4": 2.1, "LC-ωPBE-D3(BJ)": 2.0, "CCSD(T)": 1.5}], "agreement": {"margin": 0.5, "all methods": {"on_each_member's_sign": {"agree": 12, "disagree": 0}, "on_each_pair's_order": {"agree": 52, "disagree": 0, "too_close_to_tell": 14}}, "PBE0-D3(BJ) against ωB97M-V": {"on_each_member's_sign": {"agree": 12, "disagree": 0}, "on_each_pair's_order": {"agree": 54, "disagree": 0, "too_close_to_tell": 12}, "mean_difference": 0.775, "mean_absolute_difference_as_percent_of_the_mean_size": 15.8, "mean_absolute_difference_in_changes_between_members_as_percent_of_their_mean_size": 13.5}, "r²SCAN-D4 against ωB97M-V": {"on_each_member's_sign": {"agree": 12, "disagree": 0}, "on_each_pair's_order": {"agree": 52, "disagree": 0, "too_close_to_tell": 14}, "mean_difference": 0.242, "mean_absolute_difference_as_percent_of_the_mean_size": 8.2, "mean_absolute_difference_in_changes_between_members_as_percent_of_their_mean_size": 13.1}, "LC-ωPBE-D3(BJ) against ωB97M-V": {"on_each_member's_sign": {"agree": 12, "disagree": 0}, "on_each_pair's_order": {"agree": 55, "disagree": 0, "too_close_to_tell": 11}, "mean_difference": 0.933, "mean_absolute_difference_as_percent_of_the_mean_size": 17.2, "mean_absolute_difference_in_changes_between_members_as_percent_of_their_mean_size": 13.6}, "CCSD(T) against ωB97M-V": {"on_each_member's_sign": {"agree": 7, "disagree": 0}, "on_each_pair's_order": {"agree": 20, "disagree": 0, "too_close_to_tell": 1}, "mean_difference": 0.143, "mean_absolute_difference_as_percent_of_the_mean_size": 6.1, "mean_absolute_difference_in_changes_between_members_as_percent_of_their_mean_size": 11.3}}}, {"quantity": "the product's shortest bond from the centre to that ligand, in Å", "methods_and_checks": ["B3LYP-D4 in C-PCM water, with no outer waters. Each species' form was chosen by ωB97M-V, allowing for outer waters, and so needn't be its lowest without them, or in another method."], "members": [{"member": "Mn", "note": "In [Mn(NH₃)₃(H₂O)₃]²⁺.", "B3LYP-D4": 2.241}, {"member": "Fe", "note": "In [Fe(NH₃)₃(H₂O)₃]²⁺.", "B3LYP-D4": 2.177}, {"member": "Co", "note": "In [Co(NH₃)₃(H₂O)₃]²⁺.", "B3LYP-D4": 2.138}, {"member": "Ni", "note": "In [Ni(NH₃)₃(H₂O)₃]²⁺.", "B3LYP-D4": 2.091}, {"member": "Cu", "note": "In [Cu(NH₃)₃(H₂O)₂]²⁺.", "B3LYP-D4": 2.017}, {"member": "Zn", "note": "In [Zn(NH₃)₃(H₂O)₃]²⁺.", "B3LYP-D4": 2.119}, {"member": "Ru", "note": "In [Ru(NH₃)₃(H₂O)₃]²⁺.", "B3LYP-D4": 2.104}, {"member": "Pd", "note": "In [Pd(NH₃)₃(H₂O)]²⁺.", "B3LYP-D4": 2.03}, {"member": "Sn", "note": "In [Sn(NH₃)₃(H₂O)₂]²⁺.", "B3LYP-D4": 2.311}, {"member": "Pt", "note": "In [Pt(NH₃)₃(H₂O)]²⁺.", "B3LYP-D4": 2.032}, {"member": "Hg", "note": "In [Hg(NH₃)₃(H₂O)₂]²⁺.", "B3LYP-D4": 2.211}, {"member": "Pb", "note": "In [Pb(NH₃)₃(H₂O)₂]²⁺.", "B3LYP-D4": 2.475}]}]}